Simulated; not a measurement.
{"formula": "La2NiSi2", "space_group": "C2/m", "property": "Bader charges", "method": {"name": "r²SCAN, with Bader's analysis of the density", "program": "our DFT code", "known_error": "In our tests on over 100 crystals, our DFT code's and VASP's mean charges of an element differed by 0.01 e in the median, and by about 0.3 e at most, in perchlorates, where our DFT code's match a calculation with all the electrons."}, "notes": ["Sites are numbered by element in the order of the structure's list, and are given only where an element's atoms differ by 0.05 e or more.", "A Bader charge is not an oxidation state: in a salt it's usually smaller, and in an alloy it also counts how the atoms share the space.", "Our own script averages the atoms' charges, and gives any maximum of the density on a bond between two like atoms of a non-metal or metalloid to those atoms.", "Electrons between the atoms, as in an electride, count as an atom's unless the density has a maximum there."], "structure": {"cell": {"a": 11.128, "b": 4.208, "c": 10.84, "beta": 117.8}, "sites": [["La", "4i", 0.1127, 0, 0.4039], ["La", "4i", 0.2881, 0, 0.8577], ["Ni", "4i", 0.4574, 0, 0.1933], ["Si", "4i", 0.0352, 0, 0.9092], ["Si", "4i", 0.4027, 0, 0.3829]], "relaxed_in": "r²SCAN", "starting_structure": "a calculated one from the Alexandria database"}, "values": {"mean_charges_e": {"La": 1.38, "Ni": -0.73, "Si": -1.01}, "charges_of_unlike_sites_e": {"La1": 1.25, "La2": 1.51, "Si1": -0.87, "Si2": -1.15}, "mean_basin_volumes_Å3": {"La": 23.1, "Ni": 18.2, "Si": 23.9}}, "ground_state": {"method": "r²SCAN", "program": "our DFT code", "energy_above_hull_meV_per_atom": 25, "magnetic_order": "none"}, "run_times": {"this_property": ["Our DFT code, r²SCAN single point with Bader charges (10 atoms, 480 k-points): 19 s on 16 vCPUs (AMD EPYC)."]}}